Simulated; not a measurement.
{"formula": "Ca2Ni3AuGe4", "space_group": "P-4m2", "property": "Bader charges", "method": {"name": "r²SCAN, with Bader's analysis of the density", "program": "our DFT code", "known_error": "In our tests on over 100 crystals, our DFT code's and VASP's mean charges of an element differed by 0.01 e in the median, and by about 0.3 e at most, in perchlorates, where our DFT code's match a calculation with all the electrons."}, "notes": ["Sites are numbered by element in the order of the structure's list, and are given only where an element's atoms differ by 0.05 e or more.", "A Bader charge is not an oxidation state: in a salt it's usually smaller, and in an alloy it also counts how the atoms share the space.", "Our own script averages the atoms' charges, and gives any maximum of the density on a bond between two like atoms of a non-metal or metalloid to those atoms.", "Electrons between the atoms, as in an electride, count as an atom's unless the density has a maximum there.", "The values leave out spin–orbit coupling."], "values": {"mean_charges_e": {"Ca": 1.4, "Ni": -0.39, "Au": -0.86, "Ge": -0.2}, "charges_of_unlike_sites_e": {"Ni1": -0.13, "Ni2": -0.52}, "mean_basin_volumes_Å3": {"Ca": 13.2, "Ni": 15.4, "Au": 22.8, "Ge": 18.7}}, "structure": {"cell": {"a": 4.149, "c": 9.884}, "sites": [["Ca", "2g", 0, 0.5, 0.2565], ["Ni", "1a", 0, 0, 0], ["Ni", "2g", 0, 0.5, 0.6185], ["Au", "1b", 0.5, 0.5, 0], ["Ge", "1c", 0.5, 0.5, 0.5], ["Ge", "1d", 0, 0, 0.5], ["Ge", "2g", 0, 0.5, 0.8545]], "relaxed_in": "r²SCAN", "starting_structure": "a calculated one from the Alexandria database"}, "ground_state": {"method": "r²SCAN", "program": "our DFT code", "energy_above_hull_meV_per_atom": 66, "magnetic_order": "none"}, "run_times": {"this_property": ["Our DFT code, r²SCAN single point with Bader charges (10 atoms, 576 k-points): 51 s on 4 vCPUs (AMD EPYC)."]}}